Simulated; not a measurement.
{"formula": "LaAgSnSe3", "space_group": "Pnma", "property": "Bader charges", "method": {"name": "r²SCAN+rVV10, with Bader's analysis of the density", "program": "our DFT code", "known_error": "In our tests on over 100 crystals, our DFT code's and VASP's mean charges of an element differed by 0.01 e in the median, and by about 0.3 e at most, in perchlorates, where our DFT code's match a calculation with all the electrons."}, "notes": ["Sites are numbered by element in the order of the structure's list, and are given only where an element's atoms differ by 0.05 e or more.", "A Bader charge is not an oxidation state: in a salt it's usually smaller, and in an alloy it also counts how the atoms share the space.", "Our own script averages the atoms' charges, and gives any maximum of the density on a bond between two like atoms of a non-metal or metalloid to those atoms.", "The values leave out spin–orbit coupling.", "The remaining notes are on the crystal's structure and ground state.", "r²SCAN+rVV10 puts Cu's and Ag's filled d levels too high, so such a compound's gap is typically 0.6 to 1.1 eV too narrow, and can close."], "structure": {"cell": {"a": 11.85, "b": 4.401, "c": 12.026}, "sites": [["Ag", "4c", 0.2463, 0.25, 0.2079], ["La", "4c", 0.4878, 0.25, 0.8181], ["Sn", "4c", 0.335, 0.25, 0.4859], ["Se", "4c", 0.0386, 0.25, 0.1313], ["Se", "4c", 0.2203, 0.25, 0.8265], ["Se", "4c", 0.4031, 0.25, 0.0603]], "relaxed_in": "r²SCAN+rVV10", "starting_structure": "a calculated one from the Open Quantum Materials Database"}, "values": {"mean_charges_e": {"Ag": 0.22, "La": 1.84, "Sn": 0.97, "Se": -1.01}, "charges_of_unlike_sites_e": {"Se1": -1.02, "Se2": -0.96, "Se3": -1.05}, "mean_basin_volumes_Å3": {"Ag": 20.3, "La": 22.2, "Sn": 24.7, "Se": 29.9}}, "ground_state": {"method": "r²SCAN+rVV10", "program": "our DFT code", "energy_above_hull_meV_per_atom": 96, "magnetic_order": "none"}, "run_times": {"this_property": ["Our DFT code, r²SCAN+rVV10 single point with Bader charges (24 atoms, 84 k-points): 48 s on 16 vCPUs (Intel Xeon)."]}}